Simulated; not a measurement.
{"formula": "CrVMoO6", "space_group": "P4_2nm", "property": "band gap", "method": {"name": "HSE06, without phonons or spin–orbit coupling", "program": "dft", "known_error": "In our tests on 44 magnetic insulators of 3d metals, HSE06 missed the measured gap, mostly an edge of absorption, by 0.7 eV on average, and was usually too wide."}, "notes": ["The least direct gap is taken within one spin.", "HSE06's band edges were sought on its k-mesh, at points where the ground state's bands lie at or near their edges, and where its own levels pointed to a narrower gap. So a place that symmetry doesn't fix is usually taken from those bands, and is only rough.", "An atomic sphere holds only a third to three quarters of a 4d or 5d ion's spin.", "Coordinates of k are in the reciprocal axes of the conventional cell.", "The remaining notes are on the crystal's structure and ground state.", "The gap in r²SCAN+U may be too narrow, but a U on Mo or W can also open a gap in a crystal that is really a metal.", "r²SCAN+U can choose the wrong magnetic order, or give one to a crystal that really has none."], "caution": "Some of these results are doubtful; see the notes after them.", "values": {"band_gap_eV": 1.11, "gap_type": "indirect, but nearly direct", "valence_top_at": "near k = (0.4, 0, 0)", "conduction_bottom_at": "near k = (0.24, 0.24, 0)", "least_direct_gap_eV": 1.12, "least_direct_gap_at": "near k = (0.24, 0.24, 0)", "sizes_of_the_largest_moments_within_atomic_spheres_μB": {"Cr": 2.43, "V": 0.89, "Mo": 0.58}}, "structure": {"cell": {"a": 4.512, "c": 9.121}, "sites": [["Cr", "2a", 0, 0, 0], ["V", "2a", 0, 0, 0.3356], ["Mo", "2a", 0, 0, 0.665], ["O", "4c", 0.1946, 0.1946, 0.498], ["O", "4c", 0.1992, 0.1992, 0.1681], ["O", "4c", 0.2032, 0.2032, 0.8344]], "relaxed_in": "r²SCAN+U (U = 1 eV on Cr, 1 eV on V and 2.7 eV on Mo)", "starting_structure": "a calculated one from the Alexandria database"}, "ground_state": {"method": "r²SCAN+U", "program": "dft", "energy_above_hull_meV_per_atom": 0, "band_gap_eV": 0.58, "magnetic_order": "ferromagnetic"}, "notes_on_the_results": {"notes": ["Both edges belong to the majority spin.", "HSE06 can hold up moments and open a false gap in a compound of a 4d or 5d metal that is really a metal, as many ruthenates and molybdates are.", "The remaining notes are on the crystal's structure and ground state.", "The gap depends on the magnetic order: on the k-points of the final runs in r²SCAN+U, an order with opposed spins at +17.4 meV per Cr or V or Mo atom has a gap about 0.3 eV wider than the given order's."]}, "run_times": {"this_property": ["HSE06 single point with band energies (18 atoms, 75 k-points, bands at 7 k-points, spin-polarised): 89 s on 16 vCPUs (AMD EPYC)."]}}